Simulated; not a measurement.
{"formula": "GaVF3", "space_group": "Pm-3m", "property": "magnetic ground state among collinear orders", "method": {"name": "r²SCAN+U (U = 1 eV on V)", "program": "dft", "known_error": "On oxides and halides with a U in our tests, it told rightly whether a magnet has a net moment or is an antiferromagnet in 158 of 184, missed measured ordered moments by 0.3 μB on average, and gave an order to 10 of 11 that really have none. Its competing phases and elements may have used any of our builds. Put on one zero, their energies agreed within 0.13 meV per atom in nine of ten, but about one magnetic run in fifty ended in another state."}, "notes": ["The moments are spins alone, and a site's is that within a sphere whose radius is about 0.4 of its atom's shortest bond.", "In our tests on five chlorides and bromides, the gap in r²SCAN with a U was up to 1.5 eV too narrow. We have tested no fluoride, whose gap may be several eV too narrow."], "caution": "Some of these results are doubtful; see the notes after them.", "structure": {"cell": {"a": 4.129}, "sites": [["Ga", "1a", 0, 0, 0], ["V", "1b", 0.5, 0.5, 0.5], ["F", "3c", 0, 0.5, 0.5]], "relaxed_in": "r²SCAN+U (U = 1 eV on V)", "starting_structure": "a calculated one from the Alexandria database"}, "values": {"magnetic_order": "antiferromagnetic", "kind_of_order_is_decided_in_this_method": true, "net_moment_μB_per_formula_unit": 0.0, "site_moments_μB": {"V": [2.24, -2.24]}, "list_of_orders": [{"order": "the ground state's order (spins opposed in all of the V–V pairs at 4.13 Å)", "energy_meV_per_magnetic_atom": -34}, {"order": "spins opposed in 2/3 of the V–V pairs at 4.13 Å", "energy_meV_per_magnetic_atom": -22}, {"order": "spins opposed in 1/3 of the V–V pairs at 4.13 Å", "energy_meV_per_magnetic_atom": -11.0}, {"order": "parallel spins", "energy_meV_per_magnetic_atom": 0}]}, "ground_state": {"method": "r²SCAN+U", "program": "dft", "energy_above_hull_meV_per_atom": 194}, "notes_on_the_results": {"notes": ["By their coarse meshes of k-points, the list's energies can be several meV off.", "Spins are opposed in all of the V–V pairs at 4.13 Å and in none at 5.84 Å. The spins form alternating (111) layers, 2.4 Å apart. The pairs that F bridges at over 140° are V–F–V at 4.13 Å (180°), all opposed.", "This is the lowest state found from five collinear starts. The list's distances and energies, per V, are from rougher runs with fewer k-points, on the structure relaxed from parallel spins. With the two compared states relaxed and with the full k-points, this state lies 34 meV per V below parallel spins. The list leaves out the state without moments, which lies at +3066."]}}